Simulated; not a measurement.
{"formula": "Ca2SI2", "space_group": "R-3m", "property": "band gap", "method": {"name": "HSE06, without phonons or spin–orbit coupling, but for the values that name the coupling", "program": "dft", "known_error": "In our tests on 150 semiconductors to which it gave 1 to 4 eV, HSE06 missed the measured gap by 0.3 eV on average, and was up to about 1 eV too narrow in ionic ones."}, "notes": ["The change that spin–orbit coupling makes to the gap is from HSE06 made self-consistent with it.", "In our tests on 16 gaps under 4 eV, HSE06 with the coupling was 0.2 eV narrower than measured on average, and it can be 1 eV narrower in an ionic crystal.", "Coordinates of k are in the reciprocal axes of the conventional cell."], "structure": {"cell": {"a": 4.224, "c": 31.203}, "sites": [["Ca", "6c", 0, 0, 0.3839], ["S", "3a", 0, 0, 0], ["I", "6c", 0, 0, 0.2224]], "relaxed_in": "r²SCAN+rVV10", "starting_structure": "a calculated one from the Alexandria database"}, "values": {"band_gap_eV": 3.7, "gap_type": "indirect", "valence_top_at": "Γ", "conduction_bottom_at": "zone-boundary point k = (0.5, 0, 0.5)", "least_direct_gap_eV": 4.37, "least_direct_gap_at": "zone-boundary point k = (0.5, 0, 0.5)", "band_gap_with_spin_orbit_eV": 3.36, "least_direct_gap_with_spin_orbit_eV": 4.13}, "ground_state": {"method": "r²SCAN+rVV10", "program": "dft", "energy_above_hull_meV_per_atom": 37, "band_gap_eV": 3.07, "band_gap_with_spin_orbit_eV": 2.76, "magnetic_order": "none"}, "run_times": {"this_property": ["HSE06 single point with band energies, 2 runs (5 atoms): 8 s (25 k-points, bands at 1 k-point) and 14 s (49 k-points, bands at 3 k-points) on 16 vCPUs (Intel Xeon).", "HSE06+SOC single point with band energies (5 atoms, 25 k-points, bands at 1 k-point): 29 s on 16 vCPUs (Intel Xeon).", "Together these used 14 vCPU-minutes."]}}